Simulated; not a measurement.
{"formula": "PbGeSbO6", "space_group": "P-31c", "property": "relaxed structure and formation energy", "method": {"name": "r²SCAN", "program": "dft", "known_error": "On oxides and halides in our tests, it missed measured formation enthalpies by 0.07 eV per atom and volumes by 1% on average. Its competing phases and elements may have used any of our builds. Put on one zero, their energies agreed within 0.13 meV per atom in nine of ten, but about one magnetic run in fifty ended in another state."}, "notes": ["A learned potential took the relaxation's first steps, and DFT finished it. No distortion of lower symmetry was looked for, except any that an order of spins or orbitals brings, so the crystal may be unstable against one.", "The values with spin–orbit coupling rest on a further run, with no atom moved. All the others leave it out. In our tests on four compounds of Pb, formation energies lay 0.12 eV per atom below measured enthalpies on average without the coupling, and 0.03 below with it.", "The hull is built from a list of measured and predicted phases of these elements, in the same method. Most of those were relaxed by a learned potential and then loosely by DFT, which in a few left the potential's cell as it was.", "Without spin–orbit coupling, which lowers free atoms of Tl, Pb, Bi and Po, the cohesive energy is too high.", "The states at the Fermi level are averaged over about 0.1 eV.", "Our list of phases has no other structure of this formula, so none was compared."], "caution": "Some of these results are doubtful; see the notes after them.", "values": {"formation_energy_eV_per_atom": -1.494, "energy_above_hull_meV_per_atom": 54, "cohesive_energy_eV_per_atom": 4.41, "band_gap_eV": 0.0, "states_at_fermi_level_per_eV_per_atom": 0.24, "unenhanced_sommerfeld_coefficient_mJ_per_K2_per_mol_of_atoms": 0.56, "density_g_per_cm3": 7.26, "volume_Å3_per_atom": 12.64, "magnetic_order": "none", "formation_energy_with_spin_orbit_eV_per_atom": -1.453, "band_gap_with_spin_orbit_eV": 0.0, "states_at_fermi_level_with_spin_orbit_per_eV_per_atom": 0.24, "dimensions_of_bonding": 3, "is_polar": false, "nearest_neighbours_Å": {"Ge–O": 1.9, "Sb–O": 1.98, "Pb–O": 2.38}, "neighbours": {"Pb": "6 O at 2.38 Å [PbO₆ octahedron]", "Ge": "6 O at 1.90 Å [GeO₆ octahedron, angles 82 to 94°]", "Sb": "6 O at 1.98 Å [SbO₆ octahedron, angles 78 to 95°]", "O": "1 Ge at 1.90 Å, 1 Sb at 1.98 Å (Ge–O–Sb 100°) and 1 Pb at 2.38 Å"}, "shortest_distances_of_other_pairs_Å": {"Ge–Sb": 2.98, "Pb–Ge": 3.87, "Pb–Sb": 3.87}, "lowest_mixture_of_other_formulas": [{"formula": "PbSb2O6", "space_group": "P-31m", "share_of_atoms": 0.5, "formation_energy_eV_per_atom": -1.552, "structure_is_from": "the Materials Project"}, {"formula": "PbGeO4", "space_group": "Pbcn", "share_of_atoms": 0.333, "formation_energy_eV_per_atom": -1.407, "structure_is_by_analogy": true}, {"formula": "GeO2", "space_group": "P4_2/mnm", "share_of_atoms": 0.167, "formation_energy_eV_per_atom": -1.818, "structure_is_from": "the Materials Project"}], "energy_above_that_mixture_meV_per_atom": 54}, "structure": {"cell": {"a": 5.155, "c": 9.883}, "sites": [["Pb", "2b", 0, 0, 0], ["Ge", "2c", "1/3", "2/3", 0.25], ["Sb", "2d", "2/3", "1/3", 0.25], ["O", "12i", 0.0123, 0.3775, 0.143]], "relaxed_in": "r²SCAN", "before_relaxation": {"source": "a calculated one from the Alexandria database", "space_group": "P-31c", "cell": {"a": 5.229, "c": 10.017}, "sites": [["Pb", "2b", 0, 0, 0], ["Ge", "2c", "1/3", "2/3", 0.25], ["Sb", "2d", "2/3", "1/3", 0.25], ["O", "12i", 0.0119, 0.3782, 0.1425]]}}, "notes_on_the_results": {"notes": ["Through its 6 O, Pb shares corners with 6 Ge and 6 Sb. Through its 6 O, Ge shares edges with 3 Sb, and corners with 6 Pb. Through its 6 O, Sb shares edges with 3 Ge, and corners with 6 Pb.", "The formation energy is relative to fcc Pb, diamond Ge, rhombohedral Sb and O₂ molecules.", "No lower state came from starting with parallel or opposed spins.", "It has no gap, as the valence and conduction bands overlap, by at least 0.68 eV.", "With spin–orbit coupling it has no gap, as the valence and conduction bands overlap by at least 0.69 eV. Without it there is none, as they overlap by at least 0.68 eV. The two overlaps come from different k-points, so a change in them needn't all be the coupling's.", "By the formula's charges, its Sb has a partly filled s shell, so in the real crystal those ions may split into two valences and open a gap. In our tests BaBiO₃, SrBiO₃ and BiO₂ were metals with one Bi site, but had gaps in lower forms with two."]}, "run_times": {"relaxation_and_ground_state": ["The learned potential PET-MAD, first guess at the structure, which DFT may not use (18 atoms): 9 s on 4 vCPUs (AMD EPYC).", "r²SCAN single point, 5 runs (18 atoms): from 11 s (108 k-points, light settings) to 22 s (108 k-points, spin-polarised, light settings) on 4 vCPUs (Intel Xeon), summing to 78 s.", "r²SCAN single point, 5 runs: from 9 s (18 atoms, 108 k-points, spin-polarised, light settings) to 22 s (36 atoms, 54 k-points, spin-polarised, light settings) on 16 vCPUs (Intel Xeon), summing to 70 s.", "r²SCAN relaxation (18 atoms, 196 k-points, 6 steps): 12 s on 16 vCPUs (Intel Xeon).", "r²SCAN single point with band energies, 4 runs (18 atoms, 256 k-points): from 7 s (bands at 66 k-points) to 32 s (bands at 441 k-points) on 16 vCPUs, summing to 67 s.", "r²SCAN single point with density of states (18 atoms, 108 k-points, 864-point k-mesh for the density of states): 14 s on 16 vCPUs (Intel Xeon).", "r²SCAN+SOC single point with density of states (18 atoms, 108 k-points, 864-point k-mesh for the density of states): 64 s on 16 vCPUs (Intel Xeon).", "r²SCAN+SOC single point with band energies (18 atoms, 108 k-points, bands at 9 k-points): 23 s on 16 vCPUs (Intel Xeon).", "Together these used 72 vCPU-minutes."]}}